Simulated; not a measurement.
{"formula": "MgZr3N", "space_group": "Pm-3m", "property": "Bader charges", "method": {"name": "r²SCAN, with Bader's analysis of the density", "program": "our DFT code", "known_error": "In our tests on over 100 crystals, our DFT code's and VASP's mean charges of an element differed by 0.01 e in the median, and by about 0.3 e at most, in perchlorates, where our DFT code's match a calculation with all the electrons."}, "notes": ["A Bader charge is not an oxidation state: in a salt it's usually smaller, and in an alloy it also counts how the atoms share the space.", "Our own script averages the atoms' charges, and gives any maximum of the density on a bond between two like atoms of a non-metal or metalloid to those atoms.", "Electrons between the atoms, as in an electride, count as an atom's unless the density has a maximum there."], "values": {"mean_charges_e": {"Mg": 1.43, "Zr": 0.28, "N": -2.26}, "mean_basin_volumes_Å3": {"Mg": 6.7, "Zr": 23.9, "N": 13.9}}, "structure": {"cell": {"a": 4.518}, "sites": [["Mg", "1a", 0, 0, 0], ["Zr", "3c", 0, 0.5, 0.5], ["N", "1b", 0.5, 0.5, 0.5]], "relaxed_in": "r²SCAN", "starting_structure": "a calculated one, made by putting other elements into a structure from the Materials Project or the Crystallography Open Database and relaxing it with the learned potential PET-OMat"}, "ground_state": {"method": "r²SCAN", "program": "our DFT code", "energy_above_hull_meV_per_atom": 34, "magnetic_order": "none"}, "run_times": {"this_property": ["Our DFT code, r²SCAN single point with Bader charges (5 atoms, 11×11×11 k-mesh): 14 s on 4 vCPUs (AMD EPYC)."]}}